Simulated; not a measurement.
{"formula": "Sr2W3O10", "space_group": "C2/m", "property": "altermagnetism and spin splitting", "method": {"name": "r²SCAN+U (U = 3 eV on W)", "program": "dft", "known_error": "Its classing of a given order agreed with a second analysis for all 137 antiferromagnets in our tests, so it is as sure as the calculated order and structure."}, "notes": ["The values leave out spin–orbit coupling.", "The remaining notes are on the crystal's structure and ground state.", "The gap in r²SCAN+U may be too narrow, but a U on Mo or W can also open a gap in a crystal that is really a metal.", "The magnetic orders were compared without spin–orbit coupling, which is strong on W, and can change which is lowest.", "r²SCAN+U can choose the wrong magnetic order, or give one to a crystal that really has none.", "A U can give moments to a compound with one d electron that really has none, as it does the metal SrVO₃, and VO₂, whose ions really pair."], "caution": "The crystal's structure or ground state is in some doubt; see the notes after the results.", "values": {"is_altermagnet": false, "largest_spin_moment_within_a_sphere_μB": 0.39}, "structure": {"cell": {"a": 18.384, "b": 5.982, "c": 7.669, "beta": 113.24}, "sites": [["Sr", "4i", 0.1024, 0, 0.7175], ["Sr", "4i", 0.2042, 0, 0.3281], ["W", "4g", 0, 0.2495, 0], ["W", "4i", 0.3123, 0, 0.9637], ["W", "4i", 0.4154, 0, 0.5145], ["O", "4e", 0.25, 0.25, 0], ["O", "4h", 0, 0.2881, 0.5], ["O", "4i", 0.0194, 0, 0.1817], ["O", "4i", 0.2682, 0, 0.7126], ["O", "4i", 0.3715, 0, 0.2455], ["O", "4i", 0.4736, 0, 0.7961], ["O", "8j", 0.1071, 0.2598, 0.0299], ["O", "8j", 0.1453, 0.2656, 0.4829]], "relaxed_in": "r²SCAN+U (U = 3 eV on W)", "starting_structure": "a calculated one from the Alexandria database"}, "ground_state": {"method": "r²SCAN+U", "program": "dft", "energy_above_hull_meV_per_atom": 86, "magnetic_order": "antiferromagnetic"}, "notes_on_the_results": {"notes": ["In the calculated order, spins are opposed in all of the W1–W1 pairs at 2.99 Å and in half of the W1–W2 pairs at 3.67 Å. An element's sites are numbered as they come in the structure. The real crystal's pattern can be another.", "It isn't an altermagnet, since an inversion takes one spin's atoms to the other's, which makes the two spins' bands the same at every k-point. None of the orders that were searched is one.", "The remaining notes are on the crystal's structure and ground state.", "A U works against bonds between atoms of Mo or W, and favours moments in their place. In this crystal, atoms of Mo or W have moments, and their polyhedra share edges or faces. Not all such neighbours really bond. But if these do, their moments, their couplings and the gap may be false, and a form with shorter bonds may be more stable. An oxide may also seem much more stable than it is: of 36 with such moments, the U lowered the energy above the hull in 28, and by over 100 meV per atom in 11."]}}